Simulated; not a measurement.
{"formula": "Ba2SnP2", "space_group": "P2_1/c", "property": "electric field gradients and quadrupole couplings", "method": {"name": "r²SCAN+rVV10", "program": "dft", "known_error": "In our tests on 74 crystals, 83 quadrupole couplings of various elements lay typically 10% from the measured ones, and within 25% four times in five, though small ones can be far off."}, "notes": ["The gradients are for atoms at rest. Vzz is the tensor's principal value of largest size. A coupling is the size of eQVzz/h, for the isotope's tabulated quadrupole moment Q (Stone, IAEA, INDC(NDS)-0833, 2021). A site's number counts its element's sites in the structure's order.", "Spin–orbit coupling is left out, which can move the gradients at and beside Sn. In our tests it moved some heavy elements' by next to nothing, and Bi's in Bi₂Se₃ by over half."], "caution": "The crystal's structure or ground state is in some doubt; see the notes after the results.", "values": {"sites": {"Ba1": {"Vzz_1e21_V_per_m2": 2.11, "asymmetry": 0.66, "Vzz_axis": "at 85° to its shortest bond (to P)", "isotope": "137Ba", "quadrupole_coupling_size_MHz": 12.0, "highest_NQR_line_MHz": 6.43}, "Ba2": {"Vzz_1e21_V_per_m2": 7.09, "asymmetry": 0.49, "Vzz_axis": "at 16° to its shortest bond (to P)", "isotope": "137Ba", "quadrupole_coupling_size_MHz": 40.4, "highest_NQR_line_MHz": 21.0}, "Sn": {"Vzz_1e21_V_per_m2": 20.5, "asymmetry": 0.5}, "P1": {"Vzz_1e21_V_per_m2": 7.86, "asymmetry": 0.25}, "P2": {"Vzz_1e21_V_per_m2": 6.31, "asymmetry": 0.5}}}, "structure": {"cell": {"a": 8.768, "b": 9.68, "c": 7.669, "beta": 104.73}, "sites": [["Ba", "4e", 0.0135, 0.1362, 0.2614], ["Ba", "4e", 0.4527, 0.6596, 0.0835], ["Sn", "4e", 0.3448, 0.051, 0.9869], ["P", "4e", 0.2184, 0.6136, 0.6569], ["P", "4e", 0.2434, 0.1098, 0.6611]], "relaxed_in": "r²SCAN+rVV10", "starting_structure": "a guess, made by putting other elements into another crystal's structure, and relaxing or resizing it with learned potentials"}, "ground_state": {"method": "r²SCAN+rVV10", "program": "dft", "energy_above_hull_meV_per_atom": 26, "magnetic_order": "none"}, "notes_on_the_results": {"notes": ["The remaining notes are on the crystal's structure and ground state.", "At its size, the gap in r²SCAN+rVV10 is typically 20 to 40% too narrow, by our tests, and can be under half the real one."]}, "run_times": {"this_property": ["r²SCAN+rVV10 single point with electric field gradients (20 atoms, 72 k-points): 31 s on 16 vCPUs (AMD EPYC)."]}}